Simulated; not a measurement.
{"formula": "Li3Cd2RhO6", "space_group": "C2/m", "property": "orbital make-up of the electronic states", "method": {"name": "r²SCAN, with Löwdin's projections of the states", "program": "our DFT code", "known_error": "In our tests on 61 crystals, our DFT code and VASP agreed within 0.05 eV on a centre and 1 point on a share nine times in ten, but another choice of orbitals often changes a share by 10 to 60% of itself, and typically moves a centre by 0.1 eV, or by 0.3 for an early metal's d and 0.7 for a metal's p."}, "notes": ["Our DFT code projects the states on free atoms' orbitals, made orthogonal by Löwdin's method, and our own script averages over energy, so counts and shares are approximate.", "A shell's centre is the mean energy of the middle 80% of its filled states, over all its element's atoms, and its marks are the means around their 10% and 90% points. Its count includes its share of the bonds, so a formally empty shell has one too.", "What a shell has below the lowest energy that is counted, as in the 2s bands of N, O and F, is left out, so its count can be short.", "In our tests against measurement (in arXiv:1505.05245 and arXiv:2007.11150), r²SCAN put the d states of Zn and Cd 1.6 to 3.2 eV too high.", "Energies are from the Fermi level, and states are counted down to −12 eV, or −17 for Cd 4d. A shell may have gaps between its marks, so its centre is a mean and needn't be a level. Weight in a distant band can pull a mark far out, and the centre too.", "Densities of states are of both spins, and are converged to about 5%, except beside narrow peaks and in dips. Those at the Fermi level are averaged over about 0.1 eV, so beside a steep edge they take in its tail.", "The rest of the states lies in shells that aren't named, such as most elements' outer s, or in no orbital, as between the atoms. Most metals' empty p shells aren't projected on, so their neighbours' counts and shares take in part of that weight.", "The remaining notes are on the crystal's structure and ground state.", "Without a U, r²SCAN can turn an insulating oxide or halide with moments into a metal.", "r²SCAN can give a metal moments that are too large, or that the real one lacks, and can choose the wrong order."], "caution": "The crystal's structure or ground state is in some doubt; see the notes after the results.", "structure": {"cell": {"a": 5.453, "b": 9.84, "c": 5.123, "beta": 109.02}, "sites": [["Li", "2a", 0, 0, 0], ["Li", "4g", 0, 0.3689, 0], ["Cd", "4h", 0, 0.1712, 0.5], ["Rh", "2d", 0, 0.5, 0.5], ["O", "4i", 0.273, 0, 0.7326], ["O", "8j", 0.2159, 0.359, 0.7417]], "relaxed_in": "r²SCAN", "starting_structure": "a calculated one from the Alexandria database"}, "values": {"filled_shells": {"Cd 4d": {"electrons_per_atom": 9.9, "centre_eV": -7.16, "lower_mark_eV": -7.6, "upper_mark_eV": -5.2}, "Rh 4d": {"electrons_per_atom": 6.7, "centre_eV": -4.06, "lower_mark_eV": -6.3, "upper_mark_eV": -0.6}, "O 2p": {"electrons_per_atom": 5.1, "centre_eV": -2.84, "lower_mark_eV": -5.9, "upper_mark_eV": -1.0}}, "states_at_the_fermi_level_per_eV_per_atom": 0.21, "mean_states_per_eV_per_atom_in_ranges_from_the_fermi_level": {"−1.5 to 0 eV": 0.52, "−0.3 to 0 eV": 0.2, "0 to 0.3 eV": 0.38, "0 to 1.5 eV": 0.11}, "shares_at_the_fermi_level_percent": {"Rh 4d": 49, "O 2p": 44, "Cd 4d": 1, "the rest": 6}, "states_at_the_fermi_level_per_eV_per_atom_of_its_element": {"Cd 4d": 0.019, "Rh 4d": 1.23, "O 2p": 0.19}}, "ground_state": {"method": "r²SCAN", "program": "our DFT code", "energy_above_hull_meV_per_atom": 74, "magnetic_order": "antiferromagnetic", "kind_of_order_is_decided_in_this_method": false}, "notes_on_the_results": {"notes": ["Within 1.5 eV of the Fermi level the density of states, per eV and atom and averaged over about 0.1 eV, is highest (0.81) at −1.25 eV. Within 1.5 eV of the Fermi level it is lowest (0.000) at the upper end of that range.", "The remaining notes are on the crystal's structure and ground state.", "The magnetic order is undecided, since the lowest states are too close to rank with confidence.", "The ground state leaves out spin–orbit coupling, which is strong on Rh, and can change or remove the moments, and with them the order and any gap."]}, "run_times": {"this_property": ["Our DFT code, r²SCAN single point with density of states (24 atoms, 256 k-points, 1,372-point k-mesh for the density of states, spin-polarised): 4.0 min on 16 vCPUs (Intel Xeon)."]}}